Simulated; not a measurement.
{"formula": "SO3", "space_group": "P2_1/c", "property": "phonon-limited carrier mobility", "of": {"carriers": "holes"}, "method": {"name": "Iterated Boltzmann equation with all phonons and electron–phonon matrix elements in PBEsol at the structure given, dipoles and quadrupoles included, on bands that our own script fitted to HSE06's, without spin–orbit coupling", "program": "ABINIT 10.8.3, and our DFT code for HSE06's bands"}, "notes": ["The conductivity mass is the harmonic mean over three axes.", "Values without an axis are means over directions.", "The acoustic phonons' share is that of the resistivity's mean over directions, on the coarser mesh of wavevectors.", "The remaining notes are on the crystal's structure and ground state.", "The gap in r²SCAN+rVV10 is typically 20 to 30% too narrow, by our tests."], "caution": "Some of these results are doubtful; see the notes after them.", "structure": {"cell": {"a": 6.062, "b": 4.03, "c": 8.85, "beta": 109.95}, "sites": [["S", "4e", 0.1807, 0.024, 0.295], ["O", "4e", 0.0029, 0.2268, 0.6645], ["O", "4e", 0.2868, 0.1961, 0.4403], ["O", "4e", 0.2977, 0.6472, 0.7059]], "relaxed_in": "r²SCAN+rVV10", "starting_structure": "a measured one from the Crystallography Open Database"}, "values": {"drift_mobility_300K_cm2_per_V_s": 2.5, "principal_drift_mobility_300K_cm2_per_V_s": [1.4, 2.4, 3.7], "weighted_mobility_300K_cm2_per_V_s": 25, "diffusion_coefficient_300K_cm2_per_s": 0.065, "momentum_relaxation_time_300K_fs": 6.8, "acoustic_branches_share_of_resistance_to_nearest_5_percent": 10, "conductivity_mass_300K_in_electron_masses": 4.7, "principal_conductivity_mass_300K_in_electron_masses": [3.0, 5.1, 8.8], "density_of_states_mass_of_all_valleys_300K_in_electron_masses": 4.5, "effective_density_of_states_300K_1e19_per_cm3": 24, "modelled_seebeck_coefficient_at_1e18_per_cm3_300K_microvolt_per_K": 630, "modelled_highest_power_factor_300K_microwatt_per_cm_K2": 2.4, "electronic_permittivity": 2.4, "static_permittivity": 5.2, "highest_phonon_energy_meV": 188}, "ground_state": {"method": "r²SCAN+rVV10", "program": "our DFT code", "energy_above_hull_meV_per_atom": 0, "magnetic_order": "none"}, "notes_on_the_results": {"notes": ["At their thermal speed the carriers would travel less than 0.5 nm between collisions, so transport in bands, which the calculation assumes, doesn't hold.", "The holes lie in one valley at the zone-boundary point k = (0.5, 0, 0) in the cell's reciprocal vectors.", "The permittivities are PBEsol's, with its gap widened by 2.06 eV, as much as HSE06 widens it between PBEsol's edges. 1/ε∞ − 1/ε₀, together with the polar phonons' energy, sets how strongly those of long wavelength scatter. At shorter wavelengths the scattering keeps more of PBEsol's own screening.", "The Seebeck coefficient and the power factor are from a model with these carriers alone, in which the conductivity is a power of the energy, fitted to the Boltzmann equation's solution. The power factor is the highest within the doping that the model covers, at about 2 × 10²⁰ per cm³. The model leaves out scattering by dopants, screening by their carriers, and phonon drag. In our tests on 19 samples of seven crystals, within the doping that it covers, it gave 0.3 to 1.4 times the measured Seebeck coefficients, and typically 0.8 times. It gave 1.2 to 6 times four measured power factors. Whether a crystal with so wide a gap can be doped that far isn't calculated. With a third as many wavevectors the power factor is 16% higher.", "With PBEsol's own bands (conductivity mass 4.8 mₑ) and electronic permittivity (2.5), the mobility would be about the same. With a third as many wavevectors for the carriers, the mobility is 9% higher, so a finer mesh would probably lower it further. That is for the mean. The coarser mesh gives principal values of 1.6, 2.4 and 4.3.", "The holes are so heavy that they may be trapped as polarons and hop. Their mobility would then be far lower than this.", "The remaining notes are on the crystal's structure and ground state.", "Its volume ends 8% smaller than in the measured structure from which it began. The calculation leaves out thermal and zero-point expansion."], "on_the_method": {"known_error": "It leaves out defects, dopants, polarons and two-phonon scattering, and our tests, in which ten mobilities came out 0.7 to 3.2 times those measured, had no carriers as slow as these."}}, "run_times": {"this_property": ["ABINIT, PBEsol search for band valleys with its ground state (16 atoms): 15 min on 32 vCPUs (AMD EPYC).", "ABINIT, PBEsol DFPT electron–phonon coupling with its ground state and iterative Boltzmann mobilities (16 atoms, 24-point q-mesh, k-meshes up to 6×14×6 near the band edge): 6.6 h on 60 vCPUs (AMD EPYC)."]}}